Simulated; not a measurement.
{"formula": "Ru2AlGe", "space_group": "P4/mmm", "property": "orbital make-up of the electronic states", "method": {"name": "r²SCAN, with Löwdin's projections of the states", "program": "our DFT code", "known_error": "In our tests on 61 crystals, our DFT code and VASP agreed within 0.05 eV on a centre and 1 point on a share nine times in ten, but another choice of orbitals often changes a share by 10 to 60% of itself, and typically moves a centre by 0.1 eV, or by 0.3 for an early metal's d and 0.7 for a metal's p."}, "notes": ["Our DFT code projects the states on free atoms' orbitals, made orthogonal by Löwdin's method, and our own script averages over energy, so counts and shares are approximate.", "A shell's centre is the mean energy of the middle 80% of its filled states, over all its element's atoms, and its marks are the means around their 10% and 90% points. Its count includes its share of the bonds, so a formally empty shell has one too.", "Energies are from the Fermi level, and states are counted down to −12 eV, or −17 for Al 3p, Ge 4s and Ge 4p. A shell may have gaps between its marks, so its centre is a mean and needn't be a level. Weight in a distant band can pull a mark far out, and the centre too.", "Densities of states are of both spins, and are converged to about 5%, except beside narrow peaks and in dips. Those at the Fermi level are averaged over about 0.1 eV, so beside a steep edge they take in its tail.", "The rest of the states lies in shells that aren't named, such as most elements' outer s, or in no orbital, as between the atoms. Most metals' empty p shells aren't projected on, so their neighbours' counts and shares take in part of that weight."], "values": {"filled_shells": {"Ru 4d": {"electrons_per_atom": 7.6, "centre_eV": -2.39, "lower_mark_eV": -5.5, "upper_mark_eV": -0.6}, "Al 3p": {"electrons_per_atom": 1.9, "centre_eV": -4.2, "lower_mark_eV": -9.0, "upper_mark_eV": -1.2}, "Ge 4s": {"electrons_per_atom": 1.2, "centre_eV": -10.03, "lower_mark_eV": -11.5, "upper_mark_eV": -6.7}, "Ge 4p": {"electrons_per_atom": 2.6, "centre_eV": -4.63, "lower_mark_eV": -7.6, "upper_mark_eV": -1.6}}, "states_at_the_fermi_level_per_eV_per_atom": 0.42, "mean_states_per_eV_per_atom_in_ranges_from_the_fermi_level": {"−1.5 to 0 eV": 1.0, "−0.3 to 0 eV": 0.64, "0 to 0.3 eV": 0.27, "0 to 1.5 eV": 0.19}, "shares_at_the_fermi_level_percent": {"Ru 4d": 80, "Al 3p": 6, "Ge 4p": 6, "Ge 4s": 1, "the rest": 7}, "states_at_the_fermi_level_per_eV_per_atom_of_its_element": {"Ru 4d": 0.67, "Al 3p": 0.097, "Ge 4s": 0.021, "Ge 4p": 0.092}}, "structure": {"cell": {"a": 4.215, "c": 2.987}, "sites": [["Ru", "2e", 0, 0.5, 0.5], ["Al", "1a", 0, 0, 0], ["Ge", "1c", 0.5, 0.5, 0]], "relaxed_in": "r²SCAN", "starting_structure": "a calculated one from the Open Quantum Materials Database"}, "ground_state": {"method": "r²SCAN", "program": "our DFT code", "energy_above_hull_meV_per_atom": 2, "magnetic_order": "none"}, "notes_on_the_results": {"notes": ["Within 1.5 eV of the Fermi level the density of states, per eV and atom and averaged over about 0.1 eV, is highest (1.36) at −1.00 eV. It stays above half of that from −2.53 to −0.18 eV, which reaches beyond those 1.5 eV. Within 1.5 eV of the Fermi level it is lowest (0.14) at +1.05 eV."]}, "run_times": {"this_property": ["Our DFT code, r²SCAN single point with density of states (4 atoms, 972 k-points, 5,632-point k-mesh for the density of states): 21 s on 4 vCPUs (AMD EPYC)."]}}